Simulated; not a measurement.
{"material": "Two layers of BiTeI (Te–Bi–I from the bottom), antiparallel", "series": ["One layer on BiTeI (Te–Bi–I from the bottom), antiparallel, on a common lattice: the upper layer changes", "BiTeI (Te–Bi–I from the bottom) on one layer, antiparallel, on a common lattice: the lower layer changes"], "method": "Plane-wave PAW DFT in VASP, with static nuclei and a dipole correction, for a free-standing stack. It's relaxed in r²SCAN+rVV10 at 380 eV and 9×9 k-points, and again in each of rev-vdW-DF2, optB86b-vdW and LDA, on that method's own lattice. The lattice is the lone layer's. HSE06-D3(BJ) gives single points on the r²SCAN+rVV10 structures, at 380 eV and 9×9 k-points. Levels are generalised Kohn–Sham ones, on the mesh and the lines of symmetry, or for HSE06 on its mesh and at the main method's edges and valleys. Spin–orbit coupling is left out unless it's named, and starts with spin were tried in r²SCAN+rVV10. Each layer's type of structure is assumed, and it may never have been made in that form. The whole upper layer is shifted along the cell's long diagonal, and at each shift only its mean place in the plane is held. Each stacking keeps its symmetry, which in the hollows is threefold. Barriers and stresses are read from a Fourier series through those energies and slopes. Real bilayers switch by moving their walls, so the barrier gives no coercive field. The FFT grids are set by hand, so that compared runs share them, and VASP warns wherever one is under its accurate size.", "definitions": "In the eclipsed stacking the facing anions lie over each other, and the hollow ones are a third and two thirds of the cell's long diagonal from it. A stacking's letters are its planes' sites from the bottom, with capitals for the anions and a space between layers. Two layers are parallel if the sites run the same way from the first plane of each to its second. The binding energy is against the layers alone on the same lattice, per area of one interface, and a spacing is between the facing planes of atoms. The potential's step is the electrostatic potential in the vacuum above less that below, and so is positive where the dipole points up. An electron's vacuum level is that much higher below than above. The polarisation is the dipole per area, which is ε₀ times the step. The moved electrons are those that cross the middle of a gap as the layers are put together.", "known_errors": ["Against measurements, r²SCAN+rVV10's mean absolute error, as a share of their mean, is 16% for the steps of BN's and four dichalcogenides' parallel stacks of 2 to 6 layers (chiefly Wang et al., arXiv:2108.07659, and Cao et al., arXiv:2407.20303; 14 values, mostly too low; 18% in changes between like cases, with 13 of 16 the right way; mark met); 2.8% for a BN bilayer's steps up to 1.7 GPa (arXiv:2609.30491; 5 values, mostly too high; 13% in changes between like cases, with 10 of 10 the right way; mark met); 6% for the splittings at K between the layers of WSe₂ (2 values; 36% in changes between like cases, with 1 of 1 the right way; mark met); 7% for bilayers' shear modes (10 values, mostly too low; 29% in changes between like cases, with 4 of 4 the right way; mark met); 6% for their breathing modes (7 values, mostly too low; 48% in changes between like cases, with 5 of 5 the right way; mark met); 51% for a shear wall's width in WS₂ (Weston et al., arXiv:1911.12664, who don't define it; 1 value, too high; mark missed); 0.3% for hexagonal layers' lattice constants, against their bulk crystals' (11 values, mostly too high; 2.2% in changes between like cases, with 53 of 53 the right way; mark met); 1.6% for the distances between layers' middles, against their bulk crystals' (13 values, mostly too high; 3.4% in changes between like cases, with 67 of 67 the right way; mark met). The marks are our own, and were set beforehand.", "Barriers and binding energies weren't checked against measurements. In an early sample of these bilayers, the bridge's energy differs from the RPA's by 6% (40 cases, and 30% at worst) in r²SCAN+rVV10, and by 77% (40 cases, mostly above, and 124% at worst) in HSE06-D3(BJ). Neither the RPA nor HSE06-D3(BJ) has its own spacings, on which that energy depends steeply.", "The LDA has no long-range dispersion. Its binding energies in an early sample of bilayers differ from r²SCAN+rVV10's by 34% (144 cases, mostly below, and 50% at worst).", "In an early sample, Quantum ESPRESSO differs from VASP by 7% (47 cases, mostly below, and at worst −9.9 against +1.9 mV) in the step, and 11% (56 cases, mostly below, and 18% at worst) in the bridge's energy. Each such percentage is the sum of the differences' sizes over the sum of the values'. A later case can differ by more than the sample's worst.", "A Janus layer's own step differs between the codes through Quantum ESPRESSO's potentials, which were made for PBE. In one MoSSe layer its step is 11% under VASP's with PseudoDojo's and 5% over with SG15's, while harder potentials move VASP's by under 2%.", "Band edges and gaps weren't checked against measurements. These methods' gaps, HSE06's included, are usually under a free layer's quasiparticle gap.", "That coupling would move an edge on those atoms by tenths of an eV, and usually narrow the gap."], "layers_from_the_bottom": [{"layer": "BiTeI (Te–Bi–I from the bottom)", "structure": "octahedral (T)", "r²SCAN+rVV10": {"own_lattice_constant_A": 4.352, "strain_percent": 0.0, "size_of_its_own_step_V": 0.38}}], "symmetry": "The two hollow stackings aren't related by symmetry, so they can differ in energy, and their dipoles needn't be opposite.", "lattice_constant_A": {"r²SCAN+rVV10": 4.352, "rev-vdW-DF2": 4.354, "optB86b-vdW": 4.341, "LDA": 4.281}, "binding_energy_in_the_lower_hollow_meV_per_A2": {"r²SCAN+rVV10": 13.7, "LDA": 11.37}, "stackings": {"first hollow": {"sites": "AbC AcB", "spacing_A": {"r²SCAN+rVV10": 3.338, "rev-vdW-DF2": 3.226, "optB86b-vdW": 3.226, "LDA": 3.053}, "potential's_step_mV": {"r²SCAN+rVV10": -792.0, "rev-vdW-DF2": -767.0, "optB86b-vdW": -763.7, "LDA": -624.7, "HSE06-D3(BJ)": -906.7}, "upward_force_left_on_the_upper_layer_eV_per_A_per_cell": {"HSE06-D3(BJ)": -0.117}, "electrons_moved_up_1e12_per_cm2": {"r²SCAN+rVV10": [0.79]}, "shear_mode_of_rigid_layers_per_cm": {"r²SCAN+rVV10": 10.7, "optB86b-vdW": 11.2, "LDA": 12.5}, "breathing_mode_of_rigid_layers_per_cm": {"r²SCAN+rVV10": 21.0, "rev-vdW-DF2": 21.6, "optB86b-vdW": 21.7, "LDA": 24.5}, "gap_eV": {"r²SCAN+rVV10": 1.461, "rev-vdW-DF2": 1.196, "optB86b-vdW": 1.227, "LDA": 1.186, "HSE06": 1.664}, "valence_and_conduction_edges_against_the_vacuum_above_eV": {"r²SCAN+rVV10": [-6.147, -4.686], "rev-vdW-DF2": [-6.069, -4.873], "optB86b-vdW": [-6.017, -4.79], "LDA": [-5.928, -4.742], "HSE06": [-6.379, -4.715]}, "their_places": {"r²SCAN+rVV10": ["0.24 of the way from Γ to K, with 6% and 94% on the layers from the bottom", "Γ, with 90% and 10% on the layers from the bottom"], "HSE06": ["0.24 of the way from Γ to K, with 6% and 94% on the layers from the bottom", "Γ, with 91% and 9% on the layers from the bottom"]}}, "second hollow": {"sites": "AbC BaC", "energy_over_the_first_hollow_meV_per_cell": {"r²SCAN+rVV10": -1.5, "LDA": -5.03, "HSE06-D3(BJ)": -5.47}, "spacing_A": {"r²SCAN+rVV10": 3.31, "rev-vdW-DF2": 3.187, "optB86b-vdW": 3.189, "LDA": 2.999}, "potential's_step_mV": {"r²SCAN+rVV10": -820.2, "rev-vdW-DF2": -811.7, "optB86b-vdW": -807.2, "LDA": -685.9, "HSE06-D3(BJ)": -933.9}, "upward_force_left_on_the_upper_layer_eV_per_A_per_cell": {"HSE06-D3(BJ)": -0.122}, "electrons_moved_up_1e12_per_cm2": {"r²SCAN+rVV10": [1.79]}, "shear_mode_of_rigid_layers_per_cm": {"r²SCAN+rVV10": 11.2, "optB86b-vdW": 12.1, "LDA": 14.0}, "breathing_mode_of_rigid_layers_per_cm": {"r²SCAN+rVV10": 20.4, "rev-vdW-DF2": 21.1, "optB86b-vdW": 21.1, "LDA": 24.1}, "gap_eV": {"r²SCAN+rVV10": 1.447, "rev-vdW-DF2": 1.181, "optB86b-vdW": 1.212, "LDA": 1.172, "HSE06": 1.649}, "valence_and_conduction_edges_against_the_vacuum_above_eV": {"r²SCAN+rVV10": [-6.145, -4.698], "rev-vdW-DF2": [-6.069, -4.887], "optB86b-vdW": [-6.017, -4.805], "LDA": [-5.926, -4.754], "HSE06": [-6.375, -4.726]}, "their_places": {"r²SCAN+rVV10": ["0.24 of the way from Γ to K, with 7% and 93% on the layers from the bottom", "Γ, with 90% and 10% on the layers from the bottom"], "HSE06": ["0.24 of the way from Γ to K, with 7% and 93% on the layers from the bottom", "Γ, with 91% and 9% on the layers from the bottom"]}}, "bridge": {"sites": "midway between the hollows", "energy_over_the_first_hollow_meV_per_cell": {"r²SCAN+rVV10": 18.58, "LDA": 22.05, "HSE06-D3(BJ)": 28.5}, "spacing_A": {"r²SCAN+rVV10": 3.461, "LDA": 3.19}, "potential's_step_mV": {"r²SCAN+rVV10": -791.0, "LDA": -632.3, "HSE06-D3(BJ)": -906.6}, "upward_force_left_on_the_upper_layer_eV_per_A_per_cell": {"HSE06-D3(BJ)": -0.112}}, "eclipsed": {"sites": "AbC CbA", "energy_over_the_first_hollow_meV_per_cell": {"r²SCAN+rVV10": 86.97, "LDA": 90.08, "HSE06-D3(BJ)": 143.0}, "spacing_A": {"r²SCAN+rVV10": 4.078, "rev-vdW-DF2": 3.981, "optB86b-vdW": 3.972, "LDA": 3.849}, "potential's_step_mV": {"r²SCAN+rVV10": -740.9, "rev-vdW-DF2": -721.9, "optB86b-vdW": -718.0, "LDA": -568.0, "HSE06-D3(BJ)": -861.8}, "upward_force_left_on_the_upper_layer_eV_per_A_per_cell": {"HSE06-D3(BJ)": -0.083}}}, "sliding_between_the_hollows": {"change_in_the_step_from_the_first_to_the_second_mV": {"r²SCAN+rVV10": -28.2, "rev-vdW-DF2": -44.8, "optB86b-vdW": -43.5, "LDA": -61.1, "HSE06-D3(BJ)": -27.2}, "half_the_change_in_polarisation_pC_per_m": {"r²SCAN+rVV10": 0.125, "rev-vdW-DF2": 0.198, "optB86b-vdW": 0.193, "LDA": 0.271, "HSE06-D3(BJ)": 0.121}, "methods_agree_on_that_change's_sign": "yes", "methods_agree_on_the_lower_hollow": "yes", "barrier_from_the_lower_hollow_meV_per_cell": {"r²SCAN+rVV10": 20.08, "LDA": 27.08}, "barrier_from_the_lower_hollow_meV_per_A2": {"r²SCAN+rVV10": 1.224, "LDA": 1.706}, "barrier_from_the_higher_hollow_meV_per_cell": {"r²SCAN+rVV10": 18.58, "LDA": 22.05}, "largest_shear_stress_out_of_the_lower_hollow_MPa": {"r²SCAN+rVV10": 251.0, "LDA": 362.0}}, "r²SCAN+rVV10_along_the_long_diagonal": {"shift_from_the_eclipsed_stacking_A": [0.0, 1.256, 2.513, 3.141, 3.769, 4.397, 5.025, 6.282], "energy_meV_per_cell": [86.97, 56.29, 0.0, 10.65, 18.58, 10.3, -1.5, 56.73], "spacing_A": [4.078, 3.774, 3.338, 3.41, 3.461, 3.393, 3.31, 3.776], "potential's_step_mV": [-740.9, -757.7, -792.0, -788.9, -791.0, -807.1, -820.2, -761.8]}, "r²SCAN+rVV10_structure_in_the_second_hollow": {"cell_A": [[3.7691, -2.1761, 0.0], [3.7691, 2.1761, 0.0], [0.0, 0.0, 25.0]], "fractional_positions": {"Te": "0.0000 0.0000 0.2819; 0.3333 0.3333 0.5662", "Bi": "0.3333 0.3333 0.3505; 0.0000 0.0000 0.6349", "I": "0.6667 0.6667 0.4338; 0.6667 0.6667 0.7180"}}, "run_times": ["r²SCAN+rVV10 relaxation in VASP, 6 runs (3 to 6 atoms): 69 to 395 s each on 8 vCPUs (AMD EPYC, Intel Xeon).", "r²SCAN+rVV10 relaxation in VASP, 6 runs (6 atoms): 336 to 544 s each on 16 vCPUs (AMD EPYC, Intel Xeon).", "r²SCAN+rVV10 single point and bands in VASP, 2 runs (6 atoms): 185 to 206 s each on 16 vCPUs (AMD EPYC).", "r²SCAN+rVV10 single points in VASP, 2 runs (6 atoms): 555 to 711 s each on 8 vCPUs (AMD EPYC).", "rev-vdW-DF2 relaxation in VASP, 10 runs (3 to 6 atoms): 40 to 583 s each on 8 vCPUs (AMD EPYC, Intel Xeon).", "rev-vdW-DF2 single point and bands in VASP, 2 runs (6 atoms): 118 to 135 s each on 8 vCPUs (AMD EPYC, Intel Xeon).", "rev-vdW-DF2 single point and bands with spin–orbit coupling in VASP, 2 runs (6 atoms): 421 to 609 s each on 16 vCPUs (AMD EPYC).", "rev-vdW-DF2 single points in VASP, 2 runs (6 atoms): 261 to 310 s each on 8 vCPUs (AMD EPYC, Intel Xeon).", "optB86b-vdW relaxation in VASP, 10 runs (3 to 6 atoms): 72 to 444 s each on 8 vCPUs (AMD EPYC, Intel Xeon).", "optB86b-vdW single point and bands in VASP, 2 runs (6 atoms): 104 to 118 s each on 8 vCPUs (AMD EPYC, Intel Xeon).", "optB86b-vdW single points in VASP, 2 runs (6 atoms): 276 to 366 s each on 8 vCPUs (AMD EPYC).", "LDA relaxation in VASP, 10 runs (3 to 6 atoms): 19 to 697 s each on 8 vCPUs (AMD EPYC, Intel Xeon).", "LDA single point and bands in VASP, 2 runs (6 atoms): 85 to 133 s each on 8 vCPUs (AMD EPYC).", "LDA single points in VASP, 2 runs (6 atoms): 123 to 276 s each on 8 vCPUs (AMD EPYC, Intel Xeon).", "HSE06-D3(BJ) single point in VASP, 4 runs (6 atoms): 1,466 to 4,462 s each on 32 vCPUs (AMD EPYC, Intel Xeon).", "r²SCAN+rVV10 single points with spin in VASP, 2 runs (6 atoms): 568 to 601 s each on 8 vCPUs (AMD EPYC, Intel Xeon).", "r²SCAN+rVV10 single points of the layers, together and alone, in VASP, 2 runs (6 atoms): 272 to 280 s each on 8 vCPUs (AMD EPYC)."]}